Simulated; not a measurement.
{"formula": "La2Zn4GaSi3", "space_group": "P-4m2", "property": "Bader charges", "method": {"name": "r²SCAN, with Bader's analysis of the density", "program": "our DFT code", "known_error": "In our tests on over 100 crystals, our DFT code's and VASP's mean charges of an element differed by 0.01 e in the median, and by about 0.3 e at most, in perchlorates, where our DFT code's match a calculation with all the electrons."}, "notes": ["Sites are numbered by element in the order of the structure's list, and are given only where an element's atoms differ by 0.05 e or more.", "A Bader charge is not an oxidation state: in a salt it's usually smaller, and in an alloy it also counts how the atoms share the space.", "Our own script averages the atoms' charges, and gives any maximum of the density on a bond between two like atoms of a non-metal or metalloid to those atoms.", "Electrons between the atoms, as in an electride, count as an atom's unless the density has a maximum there."], "structure": {"cell": {"a": 4.303, "c": 10.185}, "sites": [["La", "2g", 0, 0.5, 0.252], ["Zn", "1a", 0, 0, 0], ["Zn", "1b", 0.5, 0.5, 0], ["Zn", "2g", 0, 0.5, 0.63], ["Ga", "1c", 0.5, 0.5, 0.5], ["Si", "1d", 0, 0, 0.5], ["Si", "2g", 0, 0.5, 0.8673]], "relaxed_in": "r²SCAN", "starting_structure": "a calculated one from the Alexandria database"}, "values": {"mean_charges_e": {"La": 1.49, "Zn": -0.08, "Ga": -0.34, "Si": -0.78}, "charges_of_unlike_sites_e": {"Zn1": 0.03, "Zn2": 0.03, "Zn3": -0.19, "Si1": -0.64, "Si2": -0.85}, "mean_basin_volumes_Å3": {"La": 22.1, "Zn": 15.5, "Ga": 18.4, "Si": 21.3}}, "ground_state": {"method": "r²SCAN", "program": "our DFT code", "energy_above_hull_meV_per_atom": 25, "magnetic_order": "none"}, "run_times": {"this_property": ["Our DFT code, r²SCAN single point with Bader charges (10 atoms, 486 k-points): 43 s on 4 vCPUs (AMD EPYC)."]}}